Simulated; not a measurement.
{"formula": "Li2CoO3", "space_group": "C2/m", "property": "band gap", "method": {"name": "HSE06, without phonons or spin–orbit coupling", "program": "dft", "known_error": "In our tests on 44 magnetic insulators of 3d metals, HSE06 missed the measured gap, mostly an edge of absorption, by 0.7 eV on average, and was usually too wide."}, "notes": ["Excitations within a partly filled d shell can absorb light far below this gap.", "Coordinates of k are in the reciprocal axes of the conventional cell.", "The remaining notes are on the crystal's structure and ground state.", "r²SCAN+U can choose the wrong magnetic order, or give one to a crystal that really has none."], "structure": {"cell": {"a": 4.884, "b": 8.361, "c": 4.971, "beta": 109.84}, "sites": [["Li", "2a", 0, 0, 0], ["Li", "2d", 0, 0.5, 0.5], ["Li", "4g", 0, 0.3397, 0], ["Co", "4h", 0, 0.1706, 0.5], ["O", "4i", 0.2176, 0, 0.7239], ["O", "8j", 0.2496, 0.1811, 0.2766]], "relaxed_in": "r²SCAN+U (U = 2.3 eV on Co)", "starting_structure": "a calculated one from the Materials Project"}, "values": {"band_gap_eV": 2.82, "gap_type": "direct", "valence_top_at": "zone-boundary point k = (0, 1, 0)", "conduction_bottom_at": "zone-boundary point k = (0, 1, 0)", "least_direct_gap_eV": 2.82, "sizes_of_the_largest_moments_within_atomic_spheres_μB": {"Co": 0.94}}, "ground_state": {"method": "r²SCAN+U", "program": "dft", "energy_above_hull_meV_per_atom": 0, "band_gap_eV": 1.56, "magnetic_order": "antiferromagnetic"}, "run_times": {"this_property": ["HSE06 single point with band energies (12 atoms, 84 k-points, bands at 5 k-points, spin-polarised): 30 s on 16 vCPUs (Intel Xeon)."]}}